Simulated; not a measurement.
{"material": "amorphous Ga₂Ge₂O₇ on 4H-SiC", "family": "amorphous insulators on GaN and silicon carbide", "design": {"channel": "4H-SiC", "host": "Ge", "guest": "Ga", "share": 0.5, "nitrogen": 0}, "what": "one cell of amorphous Ga₂Ge₂O₇", "formula": "Ga22Ge22O77", "method": "Quenched from the melt with the learned potential PET-MAD, which also gave the vibrations, and relaxed with its cell in r²SCAN (our DFT code). The gap with vibrations is from one snapshot, so its difference from the gap at rest is noisy. A gap is at Γ. It passes over one filled level for every 20 anions, and up to as many empty ones that are spread over fewer than ten atoms. The optical permittivity is from r²SCAN in VASP.", "check_against_measurements": {"summary": "Barriers for holes were compared with 18 photoemission values from three groups, mostly of simple oxides on GaN. A change of insulator within one group's values was 0.63 eV off, against 1.03 eV for predicting no change, but among the metal oxides alone it was hardly better than predicting no change. Barriers for electrons failed the same check (1.6 eV off, no better than no change), and oxynitrides, the interface's own dipole and the other properties are unchecked.", "properties": {"barrier for holes": {"bar": "missed, with an error in a change of 0.63 eV, where 0.5 was allowed and predicting no change gives 1.03", "least_change_taken_as_resolved": "0.65 eV"}}, "failed": {"barrier for electrons": "an error in a change of 1.63 eV, against a bar of 0.50 and 1.60 for predicting no change"}}, "known_limit": "Against 12 measured cases on GaN and SiC, ten of this method's conduction edges were within about 0.8 eV, as often high as low. MgO's was about 3 eV too low, and that of an oxide of Al and Ti 1.5 eV too high. So a change in the barrier for electrons between insulators was no better than predicting none.", "caveats": ["By our own rule, a cell is partly crystallised if its cations' strongest Bragg peak is over half a perfect crystal's. Glassy ones have 0.15 to 0.4 of it, and some lie between.", "The hybrid's gaps of these glasses can miss those of real films by about 2 eV either way. Silica's is 9.9 eV against a measured 8.9 (Afanas'ev and Stesmans, 2000), and MgO's barriers on GaN are 2.3 eV for holes and 0.1 for electrons, against a measured 1.2 and 2.8 (Supardan and colleagues, 2019)."], "quench_ps": 14.7, "partly_crystallised": false, "density_g_cm3": 4.087, "optical_permittivity_zz": 2.864, "gap_ev": {"r2scan": 3.063, "hse06": 4.238, "dielectric_dependent_pbe0": 5.998, "dielectric_dependent_pbe0_with_vibrations": 5.7}, "cations": {"Ga": {"anions_around": 4.364, "median_bond_angstrom": 1.873}, "Ge": {"anions_around": 4.091, "median_bond_angstrom": 1.747}}, "largest_force_left_ev_angstrom": 0.044, "structure_from_learned_potential": {"lattice_angstrom": [[12.128, 0.0, 0.0], [0.0, 12.128, 0.0], [0.0, 0.0, 12.128]], "sites_fractional": [["O", 0.6204, 0.9058, 0.6566], ["Ga", 0.0403, 0.5896, 0.5377], ["Ge", 0.2173, 0.9481, 0.2643], ["Ga", 0.5121, 0.8662, 0.2015], ["Ge", 0.8083, 0.2518, 0.9342], ["O", 0.4963, 0.2756, 0.8989], ["O", 0.2737, 0.4663, 0.4275], ["O", 0.5391, 0.0487, 0.8201], ["O", 0.7894, 0.7708, 0.5551], ["Ge", 0.327, 0.5125, 0.3034], ["O", 0.6543, 0.2556, 0.438], ["Ge", 0.3819, 0.771, 0.3575], ["O", 0.8375, 0.9976, 0.1645], ["O", 0.349, 0.8769, 0.2505], ["Ge", 0.6663, 0.8308, 0.7657], ["Ga", 0.8249, 0.2379, 0.2037], ["O", 0.0505, 0.7017, 0.4302], ["Ga", 0.165, 0.7959, 0.4872], ["O", 0.6496, 0.256, 0.7562], ["Ge", 0.3502, 0.1767, 0.3257], ["O", 0.8595, 0.3984, 0.4112], ["O", 0.8684, 0.882, 0.3649], ["O", 0.2302, 0.032, 0.8392], ["O", 0.4621, 0.4599, 0.3086], ["O", 0.6841, 0.6068, 0.9648], ["O", 0.5664, 0.4875, 0.7749], ["Ge", 0.687, 0.6625, 0.1006], ["O", 0.3286, 0.35, 0.0204], ["Ge", 0.2459, 0.3487, 0.1372], ["O", 0.2395, 0.4822, 0.1913], ["O", 0.5215, 0.7918, 0.3328], ["O", 0.2141, 0.8013, 0.8275], ["Ge", 0.2204, 0.137, 0.7396], ["O", 0.882, 0.2492, 0.8114], ["O", 0.1349, 0.881, 0.3592], ["O", 0.1242, 0.2843, 0.1108], ["O", 0.9015, 0.378, 0.1991], ["O", 0.1635, 0.7153, 0.0618], ["Ga", 0.708, 0.3956, 0.4595], ["Ge", 0.3087, 0.9158, 0.8188], ["O", 0.6945, 0.4266, 0.2859], ["O", 0.8851, 0.5793, 0.8511], ["Ge", 0.5658, 0.1255, 0.1955], ["Ga", 0.8194, 0.5112, 0.9793], ["Ge", 0.0355, 0.9905, 0.6446], ["O", 0.3271, 0.6543, 0.2939], ["Ga", 0.8616, 0.6626, 0.717], ["Ga", 0.6167, 0.6108, 0.8297], ["Ge", 0.668, 0.1329, 0.5086], ["O", 0.9636, 0.7666, 0.7603], ["O", 0.131, 0.0977, 0.6283], ["O", 0.3564, 0.1479, 0.69], ["O", 0.9824, 0.4593, 0.9866], ["Ga", 0.8105, 0.9089, 0.5082], ["O", 0.6799, 0.2085, 0.1906], ["O", 0.7652, 0.8804, 0.8544], ["Ge", 0.603, 0.3786, 0.691], ["Ga", 0.9151, 0.8878, 0.8469], ["O", 0.7616, 0.1306, 0.6155], ["O", 0.1507, 0.6603, 0.6099], ["O", 0.486, 0.1314, 0.3197], ["O", 0.3284, 0.242, 0.4557], ["Ga", 0.5007, 0.0046, 0.6806], ["Ga", 0.9498, 0.7573, 0.3342], ["O", 0.1505, 0.9555, 0.1382], ["Ga", 0.0842, 0.8329, 0.0882], ["Ga", 0.0794, 0.3138, 0.6935], ["O", 0.3256, 0.2867, 0.2393], ["O", 0.4948, 0.353, 0.6024], ["O", 0.8961, 0.5881, 0.5912], ["O", 0.9281, 0.99, 0.5531], ["O", 0.5313, 0.7742, 0.0782], ["O", 0.0668, 0.4517, 0.4894], ["Ge", 0.2042, 0.3493, 0.4729], ["O", 0.5541, 0.7566, 0.8433], ["Ge", 0.8607, 0.8682, 0.1154], ["Ga", 0.2291, 0.6843, 0.936], ["O", 0.7379, 0.7953, 0.1148], ["O", 0.8862, 0.1648, 0.3183], ["O", 0.5897, 0.9873, 0.174], ["O", 0.7351, 0.3814, 0.6228], ["O", 0.1455, 0.2396, 0.8046], ["Ga", 0.8159, 0.2557, 0.676], ["O", 0.8095, 0.5736, 0.1226], ["Ga", 0.1144, 0.7491, 0.7235], ["Ga", 0.9939, 0.3413, 0.0825], ["O", 0.6706, 0.5393, 0.4823], ["Ga", 0.831, 0.4981, 0.2654], ["O", 0.9933, 0.9937, 0.7824], ["Ga", 0.8384, 0.0248, 0.3143], ["O", 0.3866, 0.9084, 0.701], ["O", 0.3764, 0.6554, 0.9369], ["O", 0.7203, 0.0172, 0.4301], ["O", 0.713, 0.6895, 0.7378], ["Ge", 0.4565, 0.7723, 0.9569], ["O", 0.2486, 0.0792, 0.3123], ["O", 0.8527, 0.6309, 0.3456], ["Ge", 0.0205, 0.5166, 0.8565], ["O", 0.9519, 0.8689, 0.9973], ["O", 0.1185, 0.87, 0.6188], ["O", 0.1261, 0.6128, 0.8485], ["O", 0.025, 0.4456, 0.7364], ["Ge", 0.5899, 0.173, 0.8604], ["O", 0.9558, 0.279, 0.5961], ["O", 0.7522, 0.3825, 0.9553], ["O", 0.5293, 0.1062, 0.5639], ["Ga", 0.7808, 0.6355, 0.4874], ["O", 0.2082, 0.3273, 0.6127], ["O", 0.4722, 0.1726, 0.0954], ["Ga", 0.4205, 0.2263, 0.5801], ["O", 0.3821, 0.8933, 0.9432], ["O", 0.5951, 0.61, 0.1951], ["O", 0.3168, 0.7935, 0.4804], ["Ge", 0.5732, 0.4691, 0.2206], ["O", 0.966, 0.7889, 0.1853], ["Ge", 0.9782, 0.3361, 0.4619], ["Ge", 0.4637, 0.3032, 0.0346], ["O", 0.0973, 0.2733, 0.4015], ["O", 0.5464, 0.4053, 0.0944], ["O", 0.7035, 0.1528, 0.9476], ["O", 0.893, 0.227, 0.0529]]}, "structure_after_r2scan": {"lattice_angstrom": [[11.871, -0.125, 0.045], [-0.125, 12.157, -0.008], [0.045, -0.008, 12.286]], "sites_fractional": [["O", 0.62, 0.9133, 0.6557], ["Ga", 0.0436, 0.5814, 0.5467], ["Ge", 0.2177, 0.9335, 0.2701], ["Ga", 0.5147, 0.8653, 0.1996], ["Ge", 0.7976, 0.2613, 0.9323], ["O", 0.4749, 0.275, 0.9003], ["O", 0.2952, 0.4652, 0.4467], ["O", 0.5335, 0.049, 0.8191], ["O", 0.7996, 0.7677, 0.5515], ["Ge", 0.333, 0.4981, 0.3144], ["O", 0.6585, 0.2547, 0.4381], ["Ge", 0.3888, 0.7602, 0.3526], ["O", 0.8394, 0.9956, 0.1667], ["O", 0.3473, 0.8588, 0.2448], ["Ge", 0.6619, 0.8414, 0.7663], ["Ga", 0.8265, 0.2503, 0.2094], ["O", 0.0506, 0.6903, 0.4388], ["Ga", 0.1688, 0.7822, 0.4942], ["O", 0.6353, 0.2577, 0.7532], ["Ge", 0.34, 0.1604, 0.3306], ["O", 0.8662, 0.3919, 0.4155], ["O", 0.8826, 0.888, 0.3662], ["O", 0.2425, 0.0436, 0.8481], ["O", 0.4557, 0.4234, 0.2867], ["O", 0.6709, 0.6159, 0.9591], ["O", 0.5618, 0.4935, 0.767], ["Ge", 0.6691, 0.6655, 0.0967], ["O", 0.3447, 0.377, 0.0566], ["Ge", 0.2392, 0.3369, 0.1483], ["O", 0.2208, 0.4508, 0.2336], ["O", 0.5302, 0.7933, 0.3288], ["O", 0.2102, 0.8104, 0.8322], ["Ge", 0.2281, 0.1414, 0.7435], ["O", 0.8771, 0.2458, 0.8138], ["O", 0.129, 0.8537, 0.354], ["O", 0.1226, 0.3036, 0.0747], ["O", 0.9093, 0.3911, 0.201], ["O", 0.1658, 0.7201, 0.0616], ["Ga", 0.7146, 0.3946, 0.4618], ["Ge", 0.3115, 0.9229, 0.8254], ["O", 0.7014, 0.4283, 0.2845], ["O", 0.8725, 0.5846, 0.8357], ["Ge", 0.5627, 0.1263, 0.1935], ["Ga", 0.8059, 0.522, 0.9682], ["Ge", 0.0437, 0.9887, 0.6477], ["O", 0.3469, 0.6369, 0.2906], ["Ga", 0.8537, 0.6756, 0.7011], ["Ga", 0.6079, 0.6187, 0.8226], ["Ge", 0.6721, 0.1322, 0.5067], ["O", 0.9595, 0.7731, 0.7563], ["O", 0.1437, 0.0949, 0.6323], ["O", 0.3667, 0.1511, 0.6896], ["O", 0.97, 0.475, 0.9794], ["Ga", 0.8187, 0.9084, 0.5056], ["O", 0.6815, 0.2066, 0.2011], ["O", 0.7632, 0.8899, 0.8545], ["Ge", 0.6007, 0.3827, 0.6883], ["Ga", 0.9164, 0.8907, 0.8493], ["O", 0.7599, 0.1321, 0.6173], ["O", 0.1545, 0.6607, 0.6157], ["O", 0.4816, 0.1292, 0.316], ["O", 0.3313, 0.242, 0.4508], ["Ga", 0.4973, 0.0109, 0.678], ["Ga", 0.9737, 0.768, 0.3354], ["O", 0.1528, 0.9567, 0.1471], ["Ga", 0.0851, 0.8368, 0.0862], ["Ga", 0.0845, 0.3159, 0.698], ["O", 0.2755, 0.2229, 0.2236], ["O", 0.4961, 0.3567, 0.5943], ["O", 0.8945, 0.5839, 0.5902], ["O", 0.9316, 0.9922, 0.5617], ["O", 0.5304, 0.7684, 0.0778], ["O", 0.0763, 0.4464, 0.4975], ["Ge", 0.2112, 0.3498, 0.4808], ["O", 0.5482, 0.7653, 0.8424], ["Ge", 0.8592, 0.8657, 0.1195], ["Ga", 0.2236, 0.6889, 0.933], ["O", 0.7324, 0.7935, 0.1243], ["O", 0.8928, 0.1695, 0.3139], ["O", 0.5835, 0.9894, 0.1629], ["O", 0.7374, 0.3819, 0.6244], ["O", 0.1492, 0.2412, 0.807], ["Ga", 0.8155, 0.2567, 0.6787], ["O", 0.7958, 0.5767, 0.1129], ["Ga", 0.1141, 0.7521, 0.7262], ["Ga", 0.9879, 0.359, 0.0747], ["O", 0.6744, 0.5374, 0.4782], ["Ga", 0.832, 0.5128, 0.2524], ["O", 0.0062, 0.9914, 0.7858], ["Ga", 0.8443, 0.0283, 0.3126], ["O", 0.3829, 0.9102, 0.704], ["O", 0.3727, 0.6566, 0.9333], ["O", 0.7276, 0.0174, 0.4303], ["O", 0.7049, 0.7015, 0.7335], ["Ge", 0.4537, 0.7741, 0.9575], ["O", 0.2602, 0.0414, 0.3544], ["O", 0.8597, 0.6365, 0.3381], ["Ge", 0.0082, 0.5247, 0.8478], ["O", 0.95, 0.869, 0.9987], ["O", 0.124, 0.868, 0.6172], ["O", 0.1165, 0.6237, 0.8449], ["O", 0.0299, 0.4491, 0.7339], ["Ge", 0.5744, 0.1782, 0.8593], ["O", 0.9602, 0.2763, 0.6022], ["O", 0.7437, 0.393, 0.9303], ["O", 0.5286, 0.1043, 0.5567], ["Ga", 0.79, 0.6335, 0.4777], ["O", 0.2176, 0.3239, 0.618], ["O", 0.4706, 0.1766, 0.096], ["Ga", 0.4251, 0.2267, 0.5734], ["O", 0.3818, 0.8957, 0.9498], ["O", 0.5822, 0.6016, 0.193], ["O", 0.3217, 0.783, 0.4736], ["Ge", 0.5782, 0.4589, 0.2149], ["O", 0.968, 0.7884, 0.1842], ["Ge", 0.9826, 0.3307, 0.4677], ["Ge", 0.469, 0.3072, 0.0378], ["O", 0.1042, 0.27, 0.4095], ["O", 0.5757, 0.3951, 0.0875], ["O", 0.686, 0.1664, 0.9513], ["O", 0.88, 0.2461, 0.0525]]}, "run_times": ["r²SCAN and HSE06 on the channel's crystal in our DFT code (8 atoms): 8 s on 16 vCPUs (Intel Xeon).", "melt, quench and vibrations of the glass with PET-MAD, 6 runs (121 atoms): 2,580 to 3,208 s each on 4 vCPUs (AMD EPYC).", "r²SCAN relaxation of the glass in our DFT code, 6 runs (121 atoms): 182 to 1,149 s each on 16 vCPUs (AMD EPYC, Intel Xeon).", "levels of the glass in our DFT code, once with HSE06 and twice with dielectric-dependent PBE0, 6 runs (121 atoms): 630 to 1,525 s each on 16 vCPUs (AMD EPYC, Intel Xeon).", "melt and quench of the insulator on the channel with PET-MAD, 10 runs (290 atoms): 1,014 to 2,062 s each on 16 vCPUs (AMD EPYC, Intel Xeon).", "r²SCAN relaxation of the stack in our DFT code, 10 runs (386 atoms): 185 to 809 s each on 16 vCPUs (Intel Xeon)."]}